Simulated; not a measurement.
{"formula": "CsH", "space_group": "Fm-3m", "property": "the elastic constants, and the bulk, shear and Young's moduli", "method": {"name": "small strains, starting from the crystal as relaxed in vdW-DF-cx", "program": "VASP 6.6.1", "run_in": "vdW-DF-cx", "as_run": ["VASP strained the relaxed crystal, in vdW-DF-cx."], "in_general": "The cell is strained slightly along each independent direction, its atoms are relaxed, and the elastic constants are read from the stresses, in the ground state's own method and magnetic order. The moduli are Hill's means for a dense polycrystal at 0 K. They say how a perfect crystal gives at first, and nothing of when it yields or breaks. Our DFT code, VASP or ABINIT gives the forces and stresses, and our own scripts fit the constants to them. Outside our DFT code they also relax the atoms, and they correct VASP's stress for its cutoff."}, "notes": ["VASP strained the relaxed crystal, in vdW-DF-cx."], "structure": {"cell": {"a": 6.291}, "sites": [["Cs", "4a", 0, 0, 0], ["H", "4b", 0.5, 0.5, 0.5]], "relaxed_in": "vdW-DF-cx", "starting_structure": "a measured one from the Crystallography Open Database"}, "values": {"bulk_modulus_in_GPa": 10, "shear_modulus_in_GPa": 8, "Young's_modulus_in_GPa": 18}, "notes_on_the_results": {"notes": ["Elastic constants in GPa (atoms relaxed under strains of about 1%): C₁₁ = 26.6, C₁₂ = 1.1, C₄₄ = 5.2.", "A polycrystal, by Hill's mean: bulk modulus 9.6 GPa, shear modulus 7.5 GPa, Young's modulus 17.9 GPa, Poisson's ratio 0.19."]}, "run_times": {"this_calculation": ["The learned potential PET-OMat, finite-difference Hessian to precondition DFT's relaxation, 2 runs (2 atoms): 1 s each on 4 vCPUs (AMD EPYC).", "VASP, vdW-DF-cx relaxation in a fixed cell for the elastic constants, 2 runs (2 atoms, 7×7×7 k-mesh, 1 step): 16 to 18 s each on 16 vCPUs (AMD EPYC).", "Together these used 9.2 vCPU-minutes."]}}